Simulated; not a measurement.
{"formula": "AlP", "space_group": "F-43m", "property": "Bader charges", "method": {"name": "r²SCAN, with Bader's analysis of the density", "program": "our DFT code", "known_error": "In our tests on over 100 crystals, our DFT code's and VASP's mean charges of an element differed by 0.01 e in the median, and by about 0.3 e at most, in perchlorates, where our DFT code's match a calculation with all the electrons."}, "notes": ["A Bader charge is not an oxidation state: in a salt it's usually smaller, and in an alloy it also counts how the atoms share the space.", "Our own script averages the atoms' charges, and gives any maximum of the density on a bond between two like atoms of a non-metal or metalloid to those atoms.", "The remaining notes are on the crystal's structure and ground state.", "The gap in r²SCAN is typically 20 to 30% too narrow, by our tests."], "structure": {"cell": {"a": 5.479}, "sites": [["Al", "4a", 0, 0, 0], ["P", "4c", 0.25, 0.25, 0.25]], "relaxed_in": "r²SCAN", "starting_structure": "a measured one from the Crystallography Open Database"}, "values": {"mean_charges_e": {"Al": 2.19, "P": -2.19}, "mean_basin_volumes_Å3": {"Al": 6.3, "P": 34.8}}, "ground_state": {"method": "r²SCAN", "program": "our DFT code", "energy_above_hull_meV_per_atom": 0, "magnetic_order": "none"}, "run_times": {"this_property": ["Our DFT code, r²SCAN single point with Bader charges (2 atoms, 1,024 k-points): 3 s on 4 vCPUs (AMD EPYC)."]}}